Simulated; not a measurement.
{"formula": "Sc5Cu2Te", "space_group": "I4/mcm", "property": "optical response and colour of a metal", "method": {"name": "r²SCAN", "program": "dft", "known_error": "In our tests on 21 metals, its reflectance near 633 nm missed the measured one by 4 percentage points in the median, but by 19 to 28 in copper, TiN and AuAl₂, and in an earlier test by 38 in VN."}, "notes": ["The spectrum is that of independent particles, without local fields or spin–orbit coupling. The free electrons' damping isn't calculated, but taken as 0.1 eV. The transitions between bands are smeared by 0.1 eV, and their lifetimes, which would smooth peaks and dips, are left out.", "A reflectance is a flat surface's at normal incidence, and the colour is that of its mirror reflection in daylight. They and ε are means over polarisations. The film is free-standing and has that mean ε, and the sunlight is AM1.5G. The sphere is far smaller than the wavelength, and a value for a range is a mean over photon energy. The dip is the lowest clear local minimum from 390 to 750 nm, and its place is only rough.", "r²SCAN puts the filled d bands of Cu too high, so any transitions from them begin too low, in a true metal by some tenths of an eV.", "The lowest plasmon is taken as the first energy at which ε₁ rises through zero with an ε₂ under 2, or under 5 if that zero is sharp. The strongest peak of energy loss can lie far higher. Over 8 eV ε₁ often grazes zero, so the plasmon can be many eV wide, and another zero could have counted. Its energy hasn't been tested against measurement."], "structure": {"cell": {"a": 7.422, "c": 11.887}, "sites": [["Sc", "4c", 0, 0, 0], ["Sc", "16l", 0.1539, 0.6539, 0.1383], ["Cu", "8h", 0.3672, 0.8672, 0], ["Te", "4a", 0, 0, 0.25]], "relaxed_in": "r²SCAN", "starting_structure": "a calculated one from the Alexandria database"}, "values": {"unscreened_plasma_energy_of_free_electrons_eV": 1.52, "least_unscreened_plasma_energy_over_polarisations_eV": 0.98, "polarisation_of_plasmon_and_onset": "along c", "lowest_plasmon_eV": 14.39, "interband_onset_eV": null, "reflectance_percent": {"450 nm": 37, "550 nm": 49, "633 nm": 51, "650 nm": 50}, "permittivity_at_633_nm": {"ε1": -1.0, "ε2": 15}, "dip_in_reflectance": {"wavelength_nm": 430, "reflectance_percent": 32}, "interband_ε2": {"0.5 eV": 60, "0.75 eV": 53, "1 eV": 43, "1.25 eV": 24, "1.5 eV": 20, "2 eV": 15, "3 eV": 8.3, "5 eV": 6.0}, "plasmonic_quality_−ε1/ε2_at_633_nm": 0.07, "colour_CIELAB": {"L*": 76, "a*": -2, "b*": 13, "C*": 13}, "sunlight_absorbed_by_an_opaque_piece_percent": 46, "daylight_through_a_10_nm_film_percent": 34, "width_of_hyperbolic_range_eV": 0.0, "absorption_of_a_small_sphere_in_water_um2_per_um3": {"400 to 700 nm": 21, "700 to 1350 nm": 6.6}, "mean_interband_ε2_from_800_to_2500_nm": 39}, "ground_state": {"method": "r²SCAN", "program": "dft", "energy_above_hull_meV_per_atom": 2, "magnetic_order": "none"}, "notes_on_the_results": {"notes": ["The free electrons' plasma energy is 1.52 eV (1.0 across c and 2.2 along c). The plasmon is given for light polarised along c, where the crystal conducts best. That polarisation's ε₁ first rises through zero at 2.82 eV, but with an ε₂ of 5.6 that is too damped to count as a plasmon. The lowest zero that is sharp, or has little loss, is the plasmon at 14.39 eV.", "Up to 8 eV, the mean ε₂ of the transitions between bands has a local peak of 12 at 3.9 eV. For light polarised along c, the ε₂ of the transitions between bands is already over 1 at 0.3 eV, the lowest energy that is looked at, so no onset is given. A clear window, in which it stays under 1 just above the plasmon, is looked for only where the plasmon lies under 5 eV.", "At 633 nm, by axis, ε is 2.6 + 14i across c and −8.3 + 18i along c. Depending on the polarisation, it reflects 45% across c and 62% along c, a contrast of 18 points by the unrounded values.", "Between 0.5 and 5 eV, a small sphere of it in water absorbs with its most prominent peak at 2.72 eV, where its cross-section for each volume is 32 μm² per μm³ and ε is −2.0 + 6.2i for the polarisation that absorbs most. By 5 eV that cross-section has risen further, to 70. The sphere's plasmon needs ε₁ near −3.5 and a small ε₂.", "From 4.57 eV to 5.29 eV, ε₁ is negative for one polarisation and positive for another, and that is the widest of several such stretches. But to count as hyperbolic it has to be larger in size than ε₂ in both, and no such range is 0.05 eV wide. Within that stretch it comes nearest at 4.72 eV, where ε is −1.4 + 6.0i across c and 1.1 + 7.1i along c."]}, "run_times": {"this_property": ["r²SCAN single point with independent-particle optics (16 atoms, 200 k-points, 100-point k-mesh for the optics, 254 bands, k·p interpolation between the k-points): 2.8 min on 4 vCPUs (AMD EPYC)."]}}